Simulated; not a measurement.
{"subject": "3C-SiC with V on 6.25% of the Si sites (3.0×10²¹ cm⁻³)", "series": ["Dopants on 6.25% of the Si sites of 3C-SiC (3.0×10²¹ cm⁻³)", "V on Si in 3C-SiC"], "host": {"name": "3C-SiC", "space_group": "F-43m", "conventional_vectors_ang": {"a": [4.357, 0.0, 0.0], "b": [0.0, 0.0, 4.357], "c": [0.0, -4.357, 0.0]}, "about": "Its lattice was relaxed beforehand in our DFT code, with r²SCAN.", "conduction_edge_at": "X", "valence_edge_at": "Γ"}, "cell": {"about": "One neutral dopant in a periodic cell with the undoped lattice, so the dopants form an ordered array, all of them substitutional, with no pairs, clusters or compensating defects. It doesn't show whether so much can be dissolved, or how much of it would be active in a real sample. In particular, one neutral dopant can't form a negative DX centre by taking another's electron.", "formula": "Si15C16V", "nearest_dopants_apart_ang": 7.5, "vectors_ang": [[-4.357, 4.357, 4.357], [4.357, -4.357, 4.357], [4.357, 4.357, -4.357]]}, "structure": {"method": "r²SCAN in VASP 6.6.1 (our patched build), on a k-mesh of 4×4×4, shifted off Γ, with our own optimiser. PBEsol first relaxed 6 starts with no symmetry in a cell of 64 atoms: the dopant on its site, with its neighbours moved out or in, with a bond broken in either of two ways, and shaken. r²SCAN then relaxed the lowest few there, each with the symmetry that it nearly had, and the best once more with no symmetry and a bond stretched. The lowest, and up to three others that might be lower at this concentration, were then relaxed in this cell. A form with less symmetry is taken only if it's lower by about 0.03 eV. In r²SCAN, a dopant whose valence differs from the replaced atom's began with a moment, and unless one is given lost it, or was lower without it. A hybrid's own relaxation, which wasn't run, might trap a carrier that this leaves free.", "site": "Si site, beside 4 C", "point_group": "-42m", "keeps_the_site's_symmetry": false, "dopant's_move_ang": 0.0, "bonds_ang": ["C 1.965", "C 1.965", "C 1.965", "C 1.965"], "moment_bohr_magnetons": 1.0, "the_replaced_atom's_bonds_ang": ["C 1.887", "C 1.887", "C 1.887", "C 1.887"], "atoms_near_the_dopant_ang": ["V 0.000 0.000 0.000", "C 1.127 -1.127 -1.149", "C -1.127 -1.127 1.148", "C -1.127 1.127 -1.148", "C 1.127 1.127 1.148", "Si 2.179 2.179 -0.002", "Si -2.179 2.179 0.003", "Si 2.179 -2.179 0.003", "Si -2.179 -2.179 -0.002", "Si 0.004 -2.190 2.191", "Si 0.004 2.190 -2.191", "Si -2.190 0.004 2.191", "Si 2.190 -0.004 2.191", "Si -0.004 2.190 2.191", "Si -0.004 -2.190 -2.191", "Si 2.190 0.004 -2.191", "Si -2.190 -0.004 -2.191", "C 1.082 -3.268 1.082", "C -1.082 -3.268 -1.082", "C -3.268 -1.082 -1.082", "C 3.268 1.082 -1.082", "C 3.268 -1.082 1.082", "C 1.082 3.268 -1.082", "C -3.268 1.082 1.082", "C -1.082 3.268 1.082", "C 1.089 1.089 -3.273", "C 1.089 -1.089 3.273", "C -1.089 1.089 3.273", "C -1.089 -1.089 -3.273"], "other_forms": [{"energy_over_it_eV": 0.12, "site": "Si site, beside 4 C", "point_group": "-43m", "keeps_the_site's_symmetry": true, "dopant's_move_ang": 0.0, "bonds_ang": ["C 1.962", "C 1.962", "C 1.962", "C 1.962"], "moment_bohr_magnetons": 1.0}], "notes": ["Another site or form lies close, and the other methods might prefer it."]}, "lattice_strain": {"method": "r²SCAN in VASP 6.6.1 (our patched build): the doped cell's stress, less the undoped cell's and corrected for the plane waves' cutoff and the forces left on its atoms, over the host's stiffness. This is the strain that would free the cell, to first order, averaged over the dopant's orientations. It includes the free carriers' own effect. The bands below are at the undoped lattice, and the gap's further change is the undoped host's under this strain, in r²SCAN.", "known_error": "Against measured lattices, for 17 dopants in Si, Ge, diamond, GaAs, GaSb and two oxides, the median error in the strain over the dopants' density was 0.25 Å³, or 9%, with every sign right, which passed our check. In those oxides, Nb's in SrTiO₃ was 1% too large, and Sn's in In₂O₃ 37% too small. It has no layered host.", "mean_linear_strain_percent": 0.394, "linear_strain_over_the_dopants'_density_ang3": 1.3, "gap's_further_change_eV": 0.008}, "bands": {"method": "Each method is a self-consistent run in VASP 6.6.1 (our patched build) on the structure above, with a Gaussian smearing of 0.08 eV and no spin–orbit coupling. Our own script unfolds its orbitals by projecting them on the host's Bloch states. A doped cell's band edge is where most of the weight of the host's edge state has gone, so the dopant's own states may lie in the gap beyond it. Where the dopant splits degenerate states, an edge or valley is the mean of those that fold onto one k-point of the cell. Changes are from the same cell with no dopant, and an edge's own shift is against the mean potential at the cores of the host's atoms beyond the dopant's neighbours. A share on an atom is that of the weight within all the atoms' spheres. Carriers count as free where over half of their orbital (or 35%, if that gives a whole number of them) lies on the host's few states nearest the edge, or nearly all on its nearest dozen, and the edge itself holds some. Two filled orbitals that share one such state evenly count as one. The plane waves reach 430 eV, with the PAW files C_GW, Si_GW and V_sv. Levels are from the doped cell's valence edge, and their ranges are over the k-points that were run. The dopant's own are the states with over a quarter of their weight on it, within the energies that were looked at.", "known_error": "Which of a dopant's carriers are bound, and its own levels, weren't checked against measurements, and one dopant in a cell can't be a mixture of charge states. Mo on 6.25% of In₂O₃'s In sites has no free electrons here in HSE06, though measured Mo-doped films have 2 to 5×10²⁰ cm⁻³. In our tests on F in ZnO and Al in Si, a cutoff of 620 eV with finer grids moved the meta-GGAs' change of gap, Fermi level and mass by at most 1%. For Al in 54 atoms of Si, a finer k-mesh moved HSE06's by 3%, 1% and under 1%. The array's shape matters. For 147 dopants in two shapes of cell, scaled to one concentration, r²SCAN's change of gap differed by a median of 0.012 eV (28% of it), and for one in ten by over 0.04 eV, or more than its own size. ", "HSE06, a screened hybrid": {"k_mesh": "3×3×3, through Γ", "spin": "It was started with a moment, and the array's moments are all parallel. An edge's level is the two spins' mean.", "outcome": "It gives no free carriers.", "moment_bohr_magnetons": {"cell": 1.0, "in_the_dopant's_sphere": 1.0, "in_its_neighbours'": -0.09}, "undoped_gap_eV": 2.223, "gap_change_eV": 0.23, "conduction_edge": {"shift_eV": -0.005, "weight_kept_percent": 84, "on_the_dopant_percent": 13.0, "minority_spin_over_majority_eV": 0.037}, "valence_edge": {"shift_eV": -0.235, "weight_kept_percent": 87, "on_the_dopant_percent": 4.2, "minority_spin_over_majority_eV": 0.018}, "gap_between_the_cell's_filled_and_empty_bands_at_the_k_points_run_eV": 1.719, "impurity_bands_in_the_gap": [{"spin": "majority", "mean_eV": 0.6, "range_eV": [0.54, 0.7], "filled_percent": 100, "on_the_dopant_percent": 71, "on_its_neighbours_percent": 8, "can_hold_electrons": 1}], "dopant's_own_levels": [{"shell": "d", "lies": "in the gap", "spin": "majority", "mean_eV": 0.59, "range_eV": [0.54, 0.68], "filled_percent": 100, "on_the_dopant_percent": 71}, {"shell": "d", "lies": "in the conduction band", "spin": "majority", "mean_eV": 3.38, "range_eV": [2.91, 3.98], "filled_percent": 0, "on_the_dopant_percent": 62}, {"shell": "d", "lies": "in the conduction band", "spin": "minority", "mean_eV": 4.21, "range_eV": [3.2, 5.42], "filled_percent": 0, "on_the_dopant_percent": 61}, {"shell": "d", "lies": "in the conduction band", "spin": "majority", "mean_eV": 4.68, "range_eV": [4.45, 5.05], "filled_percent": 0, "on_the_dopant_percent": 45}], "energies_looked_at_eV": [-1.1, 6.0], "notes": ["The cell's own gap is narrower than that between these edges, since other states lie between them."]}, "r²SCAN, a meta-GGA": {"k_mesh": "6×6×6, shifted off Γ", "spin": "It was started with a moment, and the array's moments are all parallel. An edge's level is the two spins' mean.", "outcome": "It gives no free carriers.", "moment_bohr_magnetons": {"cell": 1.0, "in_the_dopant's_sphere": 0.96, "in_its_neighbours'": -0.08}, "undoped_gap_eV": 1.72, "gap_change_eV": 0.238, "conduction_edge": {"shift_eV": 0.01, "weight_kept_percent": 81, "on_the_dopant_percent": 13.0, "minority_spin_over_majority_eV": 0.035}, "valence_edge": {"shift_eV": -0.229, "weight_kept_percent": 87, "on_the_dopant_percent": 4.6, "split_in_the_majority_spin_between": [{"shift_eV": -0.25, "weight_percent": 57}, {"shift_eV": -0.208, "weight_percent": 30}], "minority_spin_over_majority_eV": 0.015}, "gap_between_the_cell's_filled_and_empty_bands_at_the_k_points_run_eV": 0.425, "impurity_bands_in_the_gap": [{"spin": "majority", "mean_eV": 1.39, "range_eV": [1.29, 1.49], "filled_percent": 100, "on_the_dopant_percent": 82, "on_its_neighbours_percent": 4, "can_hold_electrons": 1}], "dopant's_own_levels": [{"shell": "d", "lies": "in the gap", "spin": "majority", "mean_eV": 1.39, "range_eV": [1.29, 1.49], "filled_percent": 100, "on_the_dopant_percent": 82}, {"shell": "d", "lies": "in the conduction band", "spin": "majority", "mean_eV": 2.91, "range_eV": [1.92, 4.54], "filled_percent": 0, "on_the_dopant_percent": 61}, {"shell": "d", "lies": "in the conduction band", "spin": "minority", "mean_eV": 3.4, "range_eV": [2.3, 4.6], "filled_percent": 0, "on_the_dopant_percent": 64}], "energies_looked_at_eV": [-1.2, 5.5], "notes": ["The cell's own gap is narrower than that between these edges, since other states lie between them."]}, "TASK, a meta-GGA made for band gaps": {"k_mesh": "6×6×6, shifted off Γ", "spin": "It was started with a moment, and the array's moments are all parallel. An edge's level is the two spins' mean.", "outcome": "It gives no free carriers.", "moment_bohr_magnetons": {"cell": 1.0, "in_the_dopant's_sphere": 1.09, "in_its_neighbours'": -0.16}, "undoped_gap_eV": 1.99, "gap_change_eV": 0.231, "conduction_edge": {"shift_eV": -0.003, "weight_kept_percent": 80, "on_the_dopant_percent": 14.0, "split_in_the_majority_spin_between": [{"shift_eV": -0.041, "weight_percent": 80}, {"shift_eV": 1.995, "weight_percent": 8}], "minority_spin_over_majority_eV": 0.075}, "valence_edge": {"shift_eV": -0.234, "weight_kept_percent": 86, "on_the_dopant_percent": 4.5, "minority_spin_over_majority_eV": 0.021}, "gap_between_the_cell's_filled_and_empty_bands_at_the_k_points_run_eV": 0.446, "impurity_bands_in_the_gap": [{"spin": "majority", "mean_eV": 1.53, "range_eV": [1.42, 1.63], "filled_percent": 100, "on_the_dopant_percent": 82, "on_its_neighbours_percent": 4, "can_hold_electrons": 1}], "dopant's_own_levels": [{"shell": "d", "lies": "in the gap", "spin": "majority", "mean_eV": 1.53, "range_eV": [1.42, 1.63], "filled_percent": 100, "on_the_dopant_percent": 82}, {"shell": "d", "lies": "in the conduction band", "spin": "majority", "mean_eV": 2.82, "range_eV": [2.07, 3.65], "filled_percent": 0, "on_the_dopant_percent": 66}, {"shell": "d", "lies": "in the conduction band", "spin": "minority", "mean_eV": 3.58, "range_eV": [2.63, 4.18], "filled_percent": 0, "on_the_dopant_percent": 70}, {"shell": "d", "lies": "in the conduction band", "spin": "majority", "mean_eV": 4.33, "range_eV": [3.99, 4.84], "filled_percent": 0, "on_the_dopant_percent": 47}, {"shell": "d", "lies": "in the conduction band", "spin": "minority", "mean_eV": 4.74, "range_eV": [4.45, 5.09], "filled_percent": 0, "on_the_dopant_percent": 50}], "energies_looked_at_eV": [-1.2, 5.7], "notes": ["The cell's own gap is narrower than that between these edges, since other states lie between them."]}, "LAK, a meta-GGA made for gaps and bonding": {"k_mesh": "6×6×6, shifted off Γ", "spin": "It was started with a moment, and the array's moments are all parallel. An edge's level is the two spins' mean.", "outcome": "It gives no free carriers.", "moment_bohr_magnetons": {"cell": 1.0, "in_the_dopant's_sphere": 0.99, "in_its_neighbours'": -0.09}, "undoped_gap_eV": 2.134, "gap_change_eV": 0.18, "conduction_edge": {"shift_eV": -0.046, "weight_kept_percent": 81, "on_the_dopant_percent": 16.0, "split_in_the_majority_spin_between": [{"shift_eV": -0.071, "weight_percent": 81}, {"shift_eV": 1.839, "weight_percent": 8}], "minority_spin_over_majority_eV": 0.05}, "valence_edge": {"shift_eV": -0.227, "weight_kept_percent": 88, "on_the_dopant_percent": 4.7, "split_in_the_majority_spin_between": [{"shift_eV": -0.251, "weight_percent": 57}, {"shift_eV": -0.2, "weight_percent": 30}], "minority_spin_over_majority_eV": 0.013}, "gap_between_the_cell's_filled_and_empty_bands_at_the_k_points_run_eV": 0.705, "impurity_bands_in_the_gap": [{"spin": "majority", "mean_eV": 1.38, "range_eV": [1.28, 1.47], "filled_percent": 100, "on_the_dopant_percent": 82, "on_its_neighbours_percent": 4, "can_hold_electrons": 1}], "dopant's_own_levels": [{"shell": "d", "lies": "in the gap", "spin": "majority", "mean_eV": 1.38, "range_eV": [1.28, 1.47], "filled_percent": 100, "on_the_dopant_percent": 82}, {"shell": "d", "lies": "in the conduction band", "spin": "majority", "mean_eV": 3.15, "range_eV": [2.17, 4.87], "filled_percent": 0, "on_the_dopant_percent": 63}, {"shell": "d", "lies": "in the conduction band", "spin": "minority", "mean_eV": 3.67, "range_eV": [2.65, 4.94], "filled_percent": 0, "on_the_dopant_percent": 66}], "energies_looked_at_eV": [-1.1, 5.8], "notes": ["The cell's own gap is narrower than that between these edges, since other states lie between them."]}, "agreement": "The methods agree on the number of free carriers. At the undoped lattice the gap widens in HSE06, r²SCAN, TASK and LAK."}, "run_times": ["PBEsol relaxation of a doped cell in VASP, 6 runs (64 atoms): 326 to 589 s each on 8 vCPUs (AMD EPYC).", "r²SCAN relaxation of a doped cell in VASP, 5 runs (32 to 64 atoms): 327 to 910 s each on 16 vCPUs (AMD EPYC, Intel Xeon).", "r²SCAN relaxation of a doped cell in VASP (64 atoms): 2,198 s on 32 vCPUs (AMD EPYC).", "r²SCAN relaxation of a doped cell in VASP (32 atoms): 637 s on 8 vCPUs (AMD EPYC).", "r²SCAN stress of the doped cell in VASP (32 atoms): 742 s on 16 vCPUs (AMD EPYC).", "r²SCAN stress of the undoped cell in VASP (32 atoms): 257 s on 8 vCPUs (AMD EPYC).", "r²SCAN bands of the doped cell in VASP (32 atoms): 449 s on 16 vCPUs (AMD EPYC).", "r²SCAN bands of the undoped cell in VASP (32 atoms): 164 s on 16 vCPUs (AMD EPYC).", "TASK bands of the doped cell in VASP (32 atoms): 464 s on 16 vCPUs (AMD EPYC).", "TASK bands of the undoped cell in VASP (32 atoms): 177 s on 16 vCPUs (AMD EPYC).", "LAK bands of the doped cell in VASP (32 atoms): 617 s on 16 vCPUs (AMD EPYC).", "LAK bands of the undoped cell in VASP (32 atoms): 144 s on 16 vCPUs (AMD EPYC).", "HSE06 bands of the doped cell in VASP (32 atoms): 1,644 s on 32 vCPUs (AMD EPYC).", "HSE06 bands of the undoped cell in VASP (32 atoms): 540 s on 32 vCPUs (Intel Xeon)."]}